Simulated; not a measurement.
{"formula": "Pd4Ag4Au5", "space_group": "I4/m", "property": "relaxed structure and formation energy", "method": {"name": "r²SCAN", "program": "dft", "known_error": "On alloys and other crystals with few anions or none in our tests, it missed measured formation enthalpies by 0.05 eV per atom and volumes by 1.5% on average. Its competing phases and elements may have used any of our builds. Put on one zero, their energies agreed within 0.13 meV per atom in nine of ten, but about one magnetic run in fifty ended in another state."}, "notes": ["A learned potential took the relaxation's first steps, and DFT finished it. No distortion of lower symmetry was looked for, except any that an order of spins or orbitals brings, so the crystal may be unstable against one.", "The values with spin–orbit coupling rest on a further run, with no atom moved. All the others leave it out.", "The hull is built from a list of measured and predicted phases of these elements, in the same method. Most of those were relaxed by a learned potential and then loosely by DFT, which in a few left the potential's cell as it was.", "In our tests the cohesive energies of 22 transition metals missed by 0.4 eV per atom on average, and a compound carries its elements' errors in proportion.", "The states at the Fermi level are averaged over about 0.1 eV.", "A label such as Au1 counts that element's sites, in the structure's order.", "The formation energy is relative to fcc Pd (ferromagnetic in r²SCAN, unlike the real metal; the moments lower that metal by about 10 meV per Pd atom), fcc Ag and fcc Au.", "Our list of phases has no other structure of this formula, so none was compared."], "values": {"formation_energy_eV_per_atom": -0.098, "energy_above_hull_meV_per_atom": 23, "cohesive_energy_eV_per_atom": 3.56, "band_gap_eV": 0.0, "states_at_fermi_level_per_eV_per_atom": 0.29, "unenhanced_sommerfeld_coefficient_mJ_per_K2_per_mol_of_atoms": 0.69, "density_g_per_cm3": 14.2, "volume_Å3_per_atom": 16.57, "magnetic_order": "none", "formation_energy_with_spin_orbit_eV_per_atom": -0.099, "band_gap_with_spin_orbit_eV": 0.0, "states_at_fermi_level_with_spin_orbit_per_eV_per_atom": 0.3, "dimensions_of_bonding": 3, "is_polar": false, "nearest_neighbours_Å": {"Pd–Pd": 2.78, "Pd–Au": 2.81, "Ag–Au": 2.82}, "neighbours": {"Pd": "5 Pd (1 at 2.78 and 4 at 2.83 Å), 3 Au (1 at 2.81 and 2 at 2.84 Å) and 4 Ag (1 at 2.84, 2 at 2.87 and 1 at 2.90 Å) [cuboctahedron]", "Ag": "6 Au at 2.82 to 2.90 Å, 2 Ag at 2.84 Å and 4 Pd (1 at 2.84, 2 at 2.87 and 1 at 2.90 Å) [cuboctahedron]", "Au1": "4 Ag at 2.88 Å and 8 Au at 2.90 Å [cuboctahedron]", "Au2": "3 Pd (1 at 2.81 and 2 at 2.84 Å), 5 Ag (1 at 2.82, 2 at 2.85 and 2 at 2.90 Å) and 4 Au (2 at 2.90 and 2 at 2.94 Å) [cuboctahedron]"}, "lowest_mixture_of_other_formulas": [{"formula": "Pd2AgAu3", "space_group": "Fddd", "share_of_atoms": 0.538, "formation_energy_eV_per_atom": -0.126, "structure_is_from": "Alexandria"}, {"formula": "PdAg2Au", "space_group": "P4/mmm", "share_of_atoms": 0.359, "formation_energy_eV_per_atom": -0.116, "structure_is_from": "Alexandria"}, {"formula": "Pd3Ag3Au2", "space_group": "Pmmm", "share_of_atoms": 0.103, "formation_energy_eV_per_atom": -0.113, "structure_is_from": "Alexandria"}], "energy_above_that_mixture_meV_per_atom": 23}, "structure": {"cell": {"a": 10.307, "c": 4.055}, "sites": [["Pd", "8h", 0.0739, 0.387, 0], ["Ag", "8h", 0.1548, 0.7671, 0], ["Au", "2a", 0, 0, 0], ["Au", "8h", 0.3019, 0.5362, 0]], "relaxed_in": "r²SCAN", "before_relaxation": {"source": "a calculated one from the Alexandria database", "space_group": "I4/m", "cell": {"a": 10.414, "c": 4.096}, "sites": [["Pd", "8h", 0.0741, 0.3874, 0], ["Ag", "8h", 0.1547, 0.7671, 0], ["Au", "2a", 0, 0, 0], ["Au", "8h", 0.302, 0.5363, 0]]}}, "notes_on_the_results": {"notes": ["No lower state came from starting with parallel spins."]}, "run_times": {"relaxation_and_ground_state": ["The learned potential PET-MAD, first guess at the structure, which DFT may not use (13 atoms): 15 s on 4 vCPUs (AMD EPYC).", "r²SCAN single point, 4 runs (13 atoms): from 9 s (48 k-points, spin-polarised) to 20 s (160 k-points, spin-polarised, light settings) on 4 vCPUs (AMD EPYC), summing to 55 s.", "r²SCAN single point (13 atoms, 648 k-points): 17 s on 16 vCPUs (Intel Xeon).", "r²SCAN relaxation, 2 runs (13 atoms): 9 s (180 k-points, 5 steps) and 18 s (648 k-points, 4 steps) on 16 vCPUs (AMD EPYC).", "r²SCAN single point with band energies (13 atoms, 320 k-points, bands at 166 k-points): 15 s on 16 vCPUs (AMD EPYC).", "r²SCAN single point with density of states (13 atoms, 81 k-points, 648-point k-mesh for the density of states): 8 s on 16 vCPUs (AMD EPYC).", "r²SCAN+SOC single point with density of states (13 atoms, 81 k-points, 648-point k-mesh for the density of states): 27 s on 16 vCPUs (AMD EPYC).", "Together these used 30 vCPU-minutes."]}}